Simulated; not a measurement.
{"material": "amorphous SiO₂/largely crystalline HfO₂ with an oxide layer of 50% Sn and 50% Sr", "family": "dipole layers between amorphous silica and largely crystalline hafnia", "design": {"dopant": "Sr", "codopant": "Sn", "share": 50}, "added_cations_1e14_per_cm2": {"Sn": 3.63, "Sr": 3.63}, "method": "Learned potentials made this structure. NEP89 quenched the two films, and PET-MAD relaxed them, and then, with every mass set to 25 u, melted the middle of the stack at 5000 K, held it at 3200 K for 4.5 ps, cooled it to 1400 K in 9 ps and then to 100 K, and relaxed it. r²SCAN at 500 eV (PAW, Γ point, dipole correction) then relaxed it for up to 12 steps, towards 0.12 eV/Å. Atoms tagged 0 stayed where the potentials put them, and those tagged 2 moved as one body. The undoped stacks' and crystalline oxides' values were calculated beforehand in the DFT code, with the same PAW files. A threshold shift is the vacuum step of a blank, which is the same stack with a layer of HfO₂, less this stack's.", "check_against_measurements": "This method missed its check: for six elements, differences between mean shifts were 0.32 V off, where 0.25 was allowed and predicting no change gives 0.44. That supports a large change's direction, and not its size. The other quantities are unchecked. No measured shift was compared for Sn. Measured with Sr alone, in other stacks: the most negative of five caps of unknown dose (Kirsch et al., Applied Physics Letters, 2008), whose shifts were 0.25 to 0.6 V in size (Sivasubramani et al., VLSI Symposium 2007).", "limits": "There is no silicon channel, gate metal or fixed charge, and the layer was put at the interface by hand. The potentials have no explicit long-range electrostatics. PET-MAD's energies favour large dipoles more than r²SCAN's do, so it probably exaggerates differences between layers. The slab's free faces can set its gap. The melt's height is fixed by an assumed volume for each oxide, which the added thickness mostly repeats.", "note": "This is one small glass. Its step scatters from glass to glass by 0.6 to 1.2 V, depending on the layer, so only the mean of many is a prediction. A state's shares are as the DFT code divides it among the atoms, and another division would give other shares.", "zero_of_the_shifts": "The blank only adds HfO₂ to HfO₂, which should shift nothing, yet its vacuum step lies 0.26 ± 0.05 V from that of the stack with no layer, for an unknown cause. So the zero of these shifts is unsure by about that much, and those from the blank were mostly more negative than the measured ones.", "threshold_shift_of_all_cells_V": {"mean": -0.624, "standard_error": 0.077, "cells": 123, "mean_from_the_stack_with_no_layer": -0.378}, "r2SCAN": {"vacuum_step_hafnia_less_silica_eV": -0.792, "slab_gap_eV": 3.019, "highest_filled_state_shares": {"Si": 0.0, "O": 0.95, "Hf": 0.05, "Sr": 0.0, "Sn": 0.0}, "lowest_empty_state_shares": {"Si": 0.02, "O": 0.6, "Hf": 0.07, "Sr": 0.03, "Sn": 0.28}, "threshold_shift_V": -0.369, "largest_force_left_eV_per_angstrom": 0.079, "dopants": {"Sn": {"effective_coordination_number": 4.93, "oxygen_bond_angstrom": 2.027, "share_of_its_oxygens_on_Si": 0.22, "share_of_its_oxygens_on_Hf": 0.67}, "Sr": {"effective_coordination_number": 5.22, "oxygen_bond_angstrom": 2.538, "share_of_its_oxygens_on_Si": 0.37, "share_of_its_oxygens_on_Hf": 0.53}}, "Si_O_Si_bridges": 46, "oxygens_on_one_Si": 5, "O_O_bonds": 0}, "structure_from_the_learned_potentials": {"cell_angstrom": [10.5, 10.5, 30.0], "elements": "Si Si O O Si O Si O Si Si O O O O O O Si O O Si O O Si O O O O O Si O O O O Si O O Si Si O O Si O Si Si O O Si Si O O O O O O Si O O O O O O O Si O O Si O Si Si O O Si O O O O O O Hf O Hf O O O Hf O O O O O O O Hf O O Hf O O O Hf O Hf Hf Hf Hf O Hf O Hf Hf O Hf O O O O O Hf O O Hf Hf O O Hf Hf O O O O O O O O O Hf Hf O O O Hf O Hf Hf O Sr Sr O O Sn O O Sn Sr Sn Sr O O Sn O O O O O", "tags": "01010000111000011101111001001111111001100001110001010110001110011110111022211112211121111122122211112122122121122121211221212111121112221121111211111111111111111111", "positions_angstrom": [[4.026, 0.804, 6.395], [8.113, 4.647, 11.359], [7.85, 9.579, 5.549], [8.039, 5.824, 10.208], [6.425, 9.243, 6.307], [7.815, 1.216, 8.763], [9.622, 6.257, 6.224], [5.628, 2.714, 9.042], [4.852, 7.684, 11.263], [2.779, 2.401, 11.179], [1.576, 5.511, 11.726], [0.784, 2.546, 5.704], [5.471, 4.987, 5.755], [0.204, 5.222, 5.524], [9.85, 6.064, 7.843], [6.034, 7.566, 10.149], [6.928, 2.11, 9.834], [1.86, 9.772, 9.622], [6.724, 6.075, 7.816], [6.645, 6.211, 9.445], [0.088, 4.312, 9.953], [3.62, 3.658, 10.556], [0.519, 4.281, 11.526], [9.876, 7.841, 5.877], [8.093, 5.905, 5.715], [5.452, 5.199, 14.697], [2.8, 4.302, 5.643], [1.184, 4.244, 7.717], [6.266, 6.043, 13.568], [6.425, 1.227, 11.093], [1.481, 6.427, 9.218], [2.206, 1.766, 9.798], [7.167, 2.018, 13.662], [4.661, 3.968, 9.351], [5.59, 5.111, 9.968], [3.598, 0.368, 7.928], [8.024, 10.09, 8.672], [2.009, 6.69, 10.696], [5.184, 6.942, 12.706], [4.524, 2.376, 6.239], [1.084, 0.961, 6.007], [5.212, 10.276, 5.923], [9.383, 9.387, 6.119], [8.83, 9.371, 11.575], [9.531, 4.411, 12.149], [4.332, 9.173, 11.568], [1.238, 4.073, 6.105], [2.177, 0.593, 8.717], [4.113, 4.438, 7.896], [3.489, 9.674, 14.219], [6.049, 7.687, 5.908], [3.589, 6.85, 10.68], [2.629, 0.649, 5.527], [8.123, 9.403, 10.115], [6.758, 0.841, 12.634], [6.734, 9.429, 7.909], [9.28, 9.691, 7.724], [1.032, 0.646, 7.595], [7.788, 3.288, 10.538], [1.419, 2.977, 11.946], [1.318, 7.969, 11.392], [10.432, 10.447, 5.426], [4.257, 4.004, 6.339], [8.017, 10.306, 12.62], [7.11, 5.08, 12.573], [1.283, 9.581, 11.117], [10.268, 10.079, 11.3], [0.467, 5.274, 8.737], [3.856, 10.309, 12.732], [8.922, 7.899, 12.196], [2.111, 10.215, 12.323], [6.55, 6.152, 6.222], [5.516, 9.891, 23.762], [7.982, 8.472, 22.42], [2.966, 10.014, 23.875], [6.696, 3.402, 20.001], [7.525, 3.263, 16.371], [0.249, 1.278, 21.846], [2.843, 3.209, 17.732], [10.489, 10.042, 23.918], [9.818, 1.468, 23.566], [4.021, 8.485, 17.76], [0.21, 8.393, 21.872], [1.564, 9.99, 16.599], [9.585, 4.805, 23.433], [9.469, 8.687, 17.981], [1.403, 3.168, 20.197], [1.49, 8.197, 18.41], [4.332, 10.469, 19.346], [0.233, 4.894, 21.824], [3.077, 6.672, 23.803], [8.006, 4.62, 22.249], [5.396, 1.666, 19.834], [0.581, 3.131, 23.712], [8.451, 6.498, 23.893], [6.737, 10.076, 22.192], [4.188, 3.23, 19.589], [3.68, 1.48, 12.17], [5.399, 5.09, 21.765], [8.214, 6.698, 18.057], [5.546, 1.416, 21.957], [5.388, 8.411, 19.498], [4.221, 8.354, 23.314], [1.911, 3.127, 22.186], [8.04, 10.287, 18.403], [2.734, 8.381, 21.9], [1.622, 10.078, 22.269], [9.44, 10.225, 19.944], [4.273, 1.168, 23.566], [0.191, 1.462, 19.668], [1.259, 6.61, 20.239], [9.643, 8.147, 23.47], [0.391, 6.557, 23.774], [5.333, 8.522, 21.608], [2.811, 4.919, 21.959], [6.796, 1.442, 18.431], [5.798, 1.858, 24.574], [8.078, 3.161, 18.535], [6.758, 10.06, 20.138], [8.668, 3.077, 24.274], [6.947, 6.446, 22.376], [5.367, 5.027, 19.692], [8.056, 0.988, 22.844], [0.146, 6.02, 14.01], [4.34, 5.055, 23.468], [0.403, 8.361, 16.511], [1.905, 1.453, 18.379], [6.869, 8.388, 18.047], [4.116, 6.698, 19.593], [3.497, 3.132, 23.637], [1.468, 10.074, 20.134], [1.645, 4.946, 18.208], [9.328, 1.478, 18.053], [5.569, 6.884, 23.75], [2.751, 1.263, 22.045], [1.704, 6.582, 22.205], [0.2, 4.868, 19.717], [9.325, 6.725, 19.715], [6.029, 4.41, 24.254], [9.987, 2.191, 14.995], [2.58, 10.006, 18.369], [9.454, 3.092, 20.007], [0.022, 8.382, 19.8], [6.858, 2.925, 23.335], [7.648, 10.485, 16.238], [2.14, 7.477, 13.804], [1.539, 1.047, 14.705], [6.712, 5.152, 17.957], [4.154, 5.073, 17.518], [8.197, 1.656, 15.334], [1.861, 6.964, 16.198], [6.656, 6.701, 20.183], [2.864, 6.643, 17.959], [5.611, 9.242, 15.518], [5.669, 4.171, 16.387], [0.108, 4.512, 15.863], [10.475, 8.79, 14.612], [5.49, 0.083, 13.274], [9.201, 7.289, 14.095], [9.328, 4.792, 18.098], [4.624, 2.582, 16.876], [2.034, 3.099, 16.017], [7.193, 7.139, 14.36], [9.198, 6.87, 16.273]]}, "structure_after_r2SCAN": {"cell_angstrom": [10.5, 10.5, 30.0], "elements": "Si Si O O Si O Si O Si Si O O O O O O Si O O Si O O Si O O O O O Si O O O O Si O O Si Si O O Si O Si Si O O Si Si O O O O O O Si O O O O O O O Si O O Si O Si Si O O Si O O O O O O Hf O Hf O O O Hf O O O O O O O Hf O O Hf O O O Hf O Hf Hf Hf Hf O Hf O Hf Hf O Hf O O O O O Hf O O Hf Hf O O Hf Hf O O O O O O O O O Hf Hf O O O Hf O Hf Hf O Sr Sr O O Sn O O Sn Sr Sn Sr O O Sn O O O O O", "tags": "01010000111000011101111001001111111001100001110001010110001110011110111022211112211121111122122211112122122121122121211221212111121112221121111211111111111111111111", "positions_angstrom": [[4.026, 0.804, 6.395], [8.1, 4.697, 11.34], [7.85, 9.579, 5.549], [8.02, 5.874, 10.192], [6.425, 9.243, 6.307], [7.815, 1.216, 8.763], [9.622, 6.257, 6.224], [5.628, 2.714, 9.042], [4.901, 7.851, 11.208], [2.74, 2.452, 11.154], [1.615, 5.541, 11.684], [0.784, 2.546, 5.704], [5.471, 4.987, 5.755], [0.204, 5.222, 5.524], [9.85, 6.064, 7.843], [6.005, 7.625, 10.042], [6.953, 2.146, 9.809], [1.858, 9.765, 9.594], [6.724, 6.075, 7.816], [6.623, 6.241, 9.432], [0.08, 4.335, 9.96], [3.606, 3.674, 10.529], [0.507, 4.354, 11.532], [9.876, 7.841, 5.877], [8.093, 5.905, 5.715], [5.374, 5.367, 14.58], [2.8, 4.302, 5.643], [1.184, 4.244, 7.717], [6.291, 6.172, 13.494], [6.436, 1.286, 11.064], [1.542, 6.394, 9.179], [2.176, 1.77, 9.799], [7.332, 2.283, 13.469], [4.672, 3.978, 9.344], [5.552, 5.156, 9.966], [3.598, 0.368, 7.928], [8.024, 10.09, 8.672], [1.979, 6.754, 10.667], [5.258, 7.097, 12.621], [4.524, 2.376, 6.239], [1.084, 0.961, 6.007], [5.212, 10.276, 5.923], [9.383, 9.387, 6.119], [8.844, 9.49, 11.576], [9.518, 4.491, 12.142], [4.59, 9.392, 11.52], [1.238, 4.073, 6.105], [2.177, 0.593, 8.717], [4.113, 4.438, 7.896], [3.642, 9.723, 14.173], [6.049, 7.687, 5.908], [3.525, 7.112, 10.758], [2.629, 0.649, 5.527], [8.133, 9.46, 10.126], [6.821, 1.018, 12.61], [6.734, 9.429, 7.909], [9.28, 9.691, 7.724], [1.032, 0.646, 7.595], [7.808, 3.342, 10.49], [1.4, 3.036, 11.954], [1.122, 7.969, 11.283], [10.432, 10.447, 5.426], [4.257, 4.004, 6.339], [8.024, 10.418, 12.626], [7.083, 5.138, 12.532], [1.264, 9.583, 11.086], [10.292, 10.197, 11.305], [0.467, 5.274, 8.737], [3.94, 10.4, 12.71], [8.864, 8.005, 12.152], [2.239, 10.061, 12.247], [6.55, 6.152, 6.222], [5.675, 10.556, 23.484], [8.141, 9.137, 22.142], [3.126, 10.68, 23.598], [6.76, 4.029, 19.705], [7.562, 3.743, 16.175], [0.42, 1.956, 21.578], [2.847, 3.861, 17.846], [10.649, 10.708, 23.641], [9.977, 2.133, 23.288], [4.126, 9.07, 17.517], [0.379, 9.02, 21.608], [1.625, 10.598, 16.331], [9.744, 5.471, 23.155], [9.575, 9.267, 17.772], [1.549, 3.822, 19.838], [1.6, 8.85, 18.159], [4.447, 11.066, 19.1], [0.413, 5.53, 21.561], [3.237, 7.338, 23.525], [8.165, 5.285, 21.971], [5.432, 2.365, 19.464], [0.741, 3.796, 23.434], [8.61, 7.163, 23.616], [6.897, 10.742, 21.915], [4.208, 3.955, 19.646], [3.572, 1.55, 12.213], [5.578, 5.765, 21.512], [8.263, 7.281, 17.926], [5.705, 2.081, 21.679], [5.5, 9.07, 19.25], [4.38, 9.02, 23.036], [2.07, 3.792, 21.909], [8.163, 10.853, 18.172], [2.893, 9.047, 21.622], [1.782, 10.743, 21.991], [9.569, 10.843, 19.722], [4.432, 1.833, 23.289], [0.3, 2.049, 19.423], [1.44, 7.237, 19.94], [9.802, 8.812, 23.193], [0.55, 7.223, 23.497], [5.509, 9.127, 21.353], [2.971, 5.585, 21.681], [6.989, 2.014, 18.254], [5.958, 2.524, 24.296], [8.206, 3.722, 18.334], [6.902, 10.6, 19.866], [8.828, 3.743, 23.997], [7.106, 7.112, 22.098], [5.453, 5.674, 19.477], [8.216, 1.653, 22.567], [0.201, 6.258, 13.888], [4.5, 5.72, 23.19], [0.488, 8.949, 16.254], [1.986, 2.013, 18.169], [6.951, 8.982, 17.774], [4.23, 7.356, 19.387], [3.656, 3.797, 23.359], [1.593, 10.69, 19.879], [1.658, 5.596, 17.981], [9.479, 2.082, 17.805], [5.729, 7.549, 23.472], [2.91, 1.929, 21.767], [1.864, 7.247, 21.927], [0.255, 5.519, 19.498], [9.466, 7.34, 19.54], [6.188, 5.076, 23.976], [10.137, 2.735, 14.852], [2.697, 10.608, 18.09], [9.568, 3.678, 19.811], [0.148, 9.018, 19.556], [7.018, 3.59, 23.057], [7.802, 10.995, 16.052], [2.231, 7.707, 13.67], [1.766, 1.751, 14.571], [6.768, 5.769, 17.701], [4.207, 5.63, 17.426], [8.351, 2.162, 15.164], [1.924, 7.512, 16.044], [6.826, 7.32, 19.867], [2.924, 7.263, 17.81], [5.786, 9.465, 15.408], [5.693, 4.604, 16.36], [0.265, 4.975, 15.812], [10.535, 9.081, 14.346], [5.518, 0.402, 13.316], [9.256, 7.514, 14.036], [9.371, 5.394, 17.926], [4.793, 3.083, 17.315], [2.326, 3.688, 15.99], [7.243, 7.206, 14.318], [9.271, 7.413, 16.138]]}, "run_times": ["melt and quench of 2 cells with the learned potential PET-MAD, 64 runs (164 atoms): 2,154 to 6,388 s each on 4 vCPUs (AMD EPYC, Intel Xeon).", "r²SCAN relaxation, 127 runs (164 atoms): 113 to 1,072 s each on 16 vCPUs (AMD EPYC, Intel Xeon).", "HSE06 single point, 3 runs (164 atoms): 432 to 1,224 s each on 16 vCPUs (AMD EPYC, Intel Xeon)."]}